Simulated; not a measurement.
{"formula": "Zr4PdPt", "space_group": "Cmmm", "property": "plasma frequency and Fermi velocity", "method": {"name": "r²SCAN", "program": "The DFT code and BoltzTraP2 26.3.1", "known_error": "In our tests on 28 metals, its plasma frequencies missed the measured ones by 13% in the median and were mostly too high, most of all in the magnets Fe and FeSn, at 1.7 and 2.6 times the measured."}, "notes": ["BoltzTraP2 interpolated the bands from 5382 irreducible k-points. The sums over the Fermi surface are at 300 K, without spin–orbit coupling. The plasma frequency is Drude's, unscreened. All electrons are taken to have one mean free path λ, which isn't calculated. Correlations that make electrons heavier are left out."], "caution": "The crystal's structure or ground state is in some doubt; see the notes after the results.", "structure": {"cell": {"a": 4.736, "b": 10.679, "c": 4.737}, "sites": [["Zr", "4i", 0, 0.3441, 0], ["Zr", "4j", 0, 0.1561, 0.5], ["Pd", "2a", 0, 0, 0], ["Pt", "2c", 0.5, 0, 0.5]], "relaxed_in": "r²SCAN", "starting_structure": "a calculated one from the Open Quantum Materials Database"}, "values": {"plasma_frequency_eV": 4.15, "rms_fermi_velocity_1e5_m_per_s": 5.17, "resistivity_times_mean_free_path_1e-16_ohm_m2": 15.4, "lowest_plasma_frequency_eV": 3.85, "highest_plasma_frequency_eV": 4.55, "resistivity_times_mean_free_path_along_best_axis_1e-16_ohm_m2": 13.3, "resistivity_times_mean_free_path_along_worst_axis_1e-16_ohm_m2": 17.8}, "ground_state": {"method": "r²SCAN", "program": "dft", "energy_above_hull_meV_per_atom": 15, "magnetic_order": "none"}, "notes_on_the_results": {"notes": ["The plasma frequency is 4.55 eV along a, 4.02 along b and 3.85 along c, with a root mean square of 4.15. On their own k-mesh, these sums have 0.49 states per eV and atom at the Fermi level.", "The resistivity times λ is 13.3 × 10⁻¹⁶ Ω m² along a, 15.7 along b and 17.8 along c, with a harmonic mean of 15.4.", "The remaining notes are on the crystal's structure and ground state.", "Another structure of this formula, one from Alexandria in space group P4/mcc, lies 8 meV per atom below the crystal."]}, "run_times": {"this_property": ["r²SCAN single point with band energies (6 atoms, 420 k-points, bands at 117 k-points): 15 s on 4 vCPUs (AMD EPYC).", "r²SCAN single point with band energies, 10 runs (6 atoms, 420 k-points): from 8 s (bands at 302 k-points) to 21 s (bands at 1,794 k-points) on 16 vCPUs (AMD EPYC), summing to 2.4 min.", "BoltzTraP2, band interpolation and Boltzmann transport, 4 runs (6 atoms, 4 bands): from 5 s (117 irreducible k-points) to 23 s (1,928 irreducible k-points) on 4 vCPUs (AMD EPYC), summing to 39 s.", "BoltzTraP2, band interpolation and Boltzmann transport (6 atoms, 4 bands, 5,382 irreducible k-points): 3.0 min on 32 vCPUs (AMD EPYC).", "Together these used 2.3 vCPU-hours."]}}